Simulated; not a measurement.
{"formula": "SrBi2Nb2O9", "space_group": "Cmc2_1", "property": "point defect", "of": {"defect": "Cr on Nb's site"}, "method": {"name": "HSE06 supercell at one k-point, with the atoms held where r²SCAN left them after a search in PBEsol, and corrected for its size", "program": "VASP 6.6.1, with our DFT code for the band gap and the permittivities, and pydefect 0.10.1 for the correction", "known_error": "Twelve levels of V to Ni in five semiconductors, none an oxide or halide, lay 0.2 eV too near the valence band on average and up to 0.75."}, "notes": ["Charges from +1 to −3 were calculated, in a supercell of 112 atoms whose images lie 11.2 Å apart. There, at one mean-value k-point, away from Γ, VASP relaxed 29 defect structures with PBEsol, and then, with r²SCAN, the best at each charge that the defect held. A relaxation stops, often at its first step in the second functional, once it is predicted to gain under 4 meV more in the first or 8 meV in the second, and that gain is counted. One that runs out of steps may have up to 50 meV left. The size correction (after Kumagai and Oba) uses a static permittivity of 49 to 185 by axis.", "Only the nearest neighbours are listed, so longer bonds may be left out."], "caution": "Some of these results are doubtful; see the notes after them.", "structure": {"cell": {"a": 24.981, "b": 5.573, "c": 5.591}, "sites": [["Sr", "4a", 0, 0.25, 0], ["Bi", "8b", 0.1998, 0.2188, 0.078], ["Nb", "8b", 0.0835, 0.2504, 0.4966], ["O", "4a", 0, 0.297, 0.4636], ["O", "8b", 0.0675, 0.0188, 0.7378], ["O", "8b", 0.0847, 0.4754, 0.1987], ["O", "8b", 0.1567, 0.1833, 0.4613], ["O", "8b", 0.2501, 0.479, 0.2829]], "relaxed_in": "r²SCAN", "starting_structure": "a calculated one from the Materials Project"}, "values": {"host_band_gap_eV": 3.64, "stable_charges": [1, 0, -1, -2, -3], "transition_levels": [{"charges": "+1/0", "above_valence_band_eV": 1.05, "below_conduction_band_eV": 2.59}, {"charges": "0/-1", "above_valence_band_eV": 1.38, "below_conduction_band_eV": 2.26}, {"charges": "-1/-2", "above_valence_band_eV": 1.55, "below_conduction_band_eV": 2.09}, {"charges": "-2/-3", "above_valence_band_eV": null, "below_conduction_band_eV": null}]}, "ground_state": {"method": "r²SCAN", "program": "our DFT code", "energy_above_hull_meV_per_atom": 0, "magnetic_order": "none"}, "notes_on_the_results": {"notes": ["VASP then ran HSE06 on five of the defect's structures and on the perfect cell, with the atoms held. Those are the states that were stable in r²SCAN or might become so, with any other spin that lay lowest in PBEsol but that neither of the two could hold, and the hybrid hasn't tested any other charge. The valence-band top is the perfect cell's highest level, moved by r²SCAN's step from its k-point to the true top, and the gap of 3.6 eV is HSE06's by our DFT code. These values leave out spin–orbit coupling, which widens the ground state's gap by 0.02 eV.", "A carrier that is widely spread in r²SCAN isn't shown to be localised in the hybrid. In so small a cell its exchange with itself and the size correction then make its level too deep, so that isn't settled.", "As the Fermi level rises through the gap, the defect's charge goes from +1 to 0, then −1, then −2, then −3. (+1/0) lies 1.05 eV above the valence-band top and 2.59 eV below the conduction-band bottom. (0/−1) lies 1.38 eV above the valence-band top and 2.26 eV below the conduction-band bottom. (−1/−2) lies 1.55 eV above the valence-band top and 2.09 eV below the conduction-band bottom. (−2/−3) isn't settled, and came out 3.23 eV above the valence-band top and 0.41 eV below the conduction-band bottom.", "Counting from the valence-band top, the study from r²SCAN's energies, in the same gap, has (+1/0) at 1.61 eV; (0/−1) at 1.85 eV; (−1/−2) at 1.96 eV; (−2/−3) at 3.49 eV.", "At a charge of +1, it has 6 O at 1.68 to 2.19 Å, where Nb had 6 O at 1.88 to 2.12 Å. At a charge of 0, with one unpaired electron and 77% of the atoms' spin on one Cr, it has 6 O at 1.68 to 2.12 Å, where Nb had 6 O at 1.88 to 2.12 Å. At a charge of −1, with two unpaired electrons and 90% of the atoms' spin on one Cr, it has 6 O at 1.77 to 2.07 Å, where Nb had 6 O at 1.88 to 2.12 Å. At a charge of −2, with three unpaired electrons and 95% of the atoms' spin on one Cr, it has 6 O at 1.96 to 2.06 Å, where Nb had 6 O at 1.88 to 2.12 Å. At a charge of −3, with four unpaired electrons and 65% of the atoms' spin on one Cr, it has 6 O at 1.96 to 2.03 Å, where Nb had 6 O at 1.88 to 2.12 Å.", "At a charge of +1, HSE06 leaves a force of 0.9 eV/Å, net of any in the perfect cell, on an atom, so that state might gain up to some tenths of an eV by relaxing.", "At a charge of +1, −1 and −3 at least one starting structure didn't settle, or rearranged the whole cell, and is left out. Where Cr has a partly filled d or f shell, its levels are less sure, since its structures and spins come from semilocal functionals, and a hybrid too can misplace such a shell.", "In r²SCAN another spin lay about as low at a charge of −3. The hybrid may not have been run with that spin, so such a charge may be more stable than it seems here.", "The charge −1 is stable by only 0.09 eV, which is within this method's error, so it may not be stable at all. In such a compound of Bi and Nb, HSE06's gap may be too wide as well as too narrow, and the levels' depths err with it.", "The remaining notes are on the crystal's structure and ground state.", "Without spin–orbit coupling, a wide gap in r²SCAN of an oxide of Bi is typically within about 10% of the measured edge of absorption."]}, "run_times": {"this_property": ["Our DFT code, r²SCAN single point (28 atoms, 36 k-points): 16 s on 4 vCPUs (Intel Xeon 6975P-C).", "Our DFT code, HSE06 single point (28 atoms, 36 k-points): 2.2 min on 16 vCPUs (AMD EPYC).", "Our DFT code, HSE06 single point with band energies (28 atoms, 36 k-points, bands at 1 k-point): 3.3 min on 16 vCPUs (AMD EPYC).", "Our DFT code, r²SCAN single point with band energies (28 atoms, 72 k-points, bands at 4 k-points): 15 s on 16 vCPUs (AMD EPYC).", "Our DFT code, r²SCAN DFPT Γ-point phonons, permittivity and Born charges with their ground state (28 atoms, 48 k-points, further k-points of its own for the field's response): 3.0 min on 16 vCPUs (AMD EPYC).", "pydefect, finite-size charge corrections, 29 runs: 2 to 4 s each on 4 vCPUs (AMD EPYC), summing to 80 s.", "Its runs, timed or not, include those on the perfect crystal, and the semilocal search for the defect's structures."]}}